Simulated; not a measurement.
{"formula": "ScHfIn2", "space_group": "Cmmm", "property": "magnetic ground state among collinear orders", "method": {"name": "r²SCAN", "program": "dft", "known_error": "On metals with no moment on V to Ni or in an f shell in our tests, it told rightly whether a magnet has a net moment or is an antiferromagnet in 4 of 7, gave moments to 7 of 18 that have no magnetic order, and made weak magnets' moments several times too large. Its competing phases and elements may have used any of our builds. Put on one zero, their energies agreed within 0.13 meV per atom in nine of ten, but about one magnetic run in fifty ended in another state."}, "notes": ["The moments are spins alone, and a site's is that within a sphere whose radius is about 0.4 of its atom's shortest bond.", "The values with spin–orbit coupling rest on a further run, with no atom moved and the spins started along c. All the others leave it out.", "r²SCAN can give a metal moments that are too large, or that the real one lacks, and can choose the wrong order."], "caution": "Some of these results are doubtful; see the notes after them.", "structure": {"cell": {"a": 6.336, "b": 8.808, "c": 3.116}, "sites": [["Sc", "2a", 0, 0, 0], ["Hf", "2b", 0.5, 0, 0], ["In", "4f", 0.25, 0.25, 0.5]], "relaxed_in": "r²SCAN", "starting_structure": "a calculated one from the Alexandria database"}, "values": {"magnetic_order": "antiferromagnetic", "kind_of_order_is_decided_in_this_method": true, "net_moment_μB_per_formula_unit": 0.0, "site_moments_μB": {"Sc": [0.47, -0.47], "Hf": [0.17, -0.17]}, "with_spin_orbit": {"sizes_of_spin_moments_μB": {"Sc": 0.47, "Hf": 0.16}}, "without_it_on_the_same_k_points": {"sizes_of_spin_moments_μB": {"Sc": 0.47, "Hf": 0.16}}, "list_of_orders": [{"order": "the ground state's order (spins opposed in none of the Sc–Sc pairs at 3.12 Å, all of the Hf–Sc pairs at 4.40 Å, none at 4.44 Å and all of the Sc–Sc pairs at 5.43 Å)", "energy_meV_per_magnetic_atom": -5.5}, {"order": "spins opposed in none of the Sc–Sc pairs at 3.12 Å, half of the Hf–Sc pairs at 4.40 Å, none at 4.44 Å and half of the Sc–Sc pairs at 5.43 Å", "energy_meV_per_magnetic_atom": -4.2}, {"order": "parallel spins", "energy_meV_per_magnetic_atom": 0}, {"order": "spins opposed in all of the Sc–Sc pairs at 3.12 Å, none of the Hf–Sc pairs at 4.40 Å, all at 4.44 Å and none of the Sc–Sc pairs at 5.43 Å (0.3 μB on Sc and 0.3 μB on Hf)", "energy_meV_per_magnetic_atom": 25}]}, "ground_state": {"method": "r²SCAN", "program": "dft", "energy_above_hull_meV_per_atom": 21}, "notes_on_the_results": {"notes": ["By their coarse meshes of k-points, the list's energies can be several meV off.", "Spins are parallel out to 3.12 Å, and opposed in all of the Sc–Sc pairs at 5.43 Å and in none at 6.23 Å. The spins form alternating (010) layers, 4.4 Å apart.", "This is the lowest state found from 14 collinear starts. The list's distances and energies, per Sc, are from rougher runs with fewer k-points, on the structure relaxed from parallel spins. With the full k-points, and relaxed only where that promised a gain, this state lies 7.1 meV per Sc below parallel spins. Relaxing this order promised next to no gain, so its structure is the one to which the parallel start relaxed. The list leaves out further states, from +16.8 up."]}}